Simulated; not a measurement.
{"formula": "CsGdBeF6", "space_group": "P2_1/m", "property": "Mössbauer parameters", "of": {"nucleus": "155Gd"}, "method": {"name": "r²SCAN", "program": "dft", "known_error": "In our tests its isomer shifts missed 17 measured ones by 0.02 mm/s on average, of a range of 0.7."}, "notes": ["The parameters are for atoms at rest. Velocities are for the γ ray of 86.5 keV. The coupling is eQVzz, for the ground level's tabulated quadrupole moment Q of +1270 mb (Stone, IAEA, INDC(NDS)-0833, 2021).", "The isomer shift is against a source in SmPd₃, from the density at the nucleus by a straight line that is fitted to the measured shifts of 17 sites. Thirteen of those sites are in closely related silicides, and none is in an oxide. In our tests on three metals, Vzz was 0.4 to 1.6 times the measured one.", "Spin–orbit coupling is left out, which can move the gradients at and beside Gd. In our tests it moved some heavy elements' by next to nothing, and Bi's in Bi₂Se₃ by over half.", "The gradients are those of the magnetic state, whose order, uneven filling of the orbitals or slight distortion can give a site a gradient or an asymmetry that the structure's symmetry forbids.", "Where the asymmetry is near 1, the signs and Vzz's axis say little.", "The remaining notes are on the crystal's structure and ground state.", "The gap of a halide in r²SCAN is typically 25 to 35% too narrow, by our tests.", "r²SCAN can choose the wrong magnetic order, or give one to a crystal that really has none."], "caution": "The crystal's structure or ground state is in some doubt; see the notes after the results.", "values": {"sites": {"Gd": {"isomer_shift_mm_per_s": 0.62, "quadrupole_coupling_mm_per_s": 3.28, "Vzz_1e21_V_per_m2": 7.45, "asymmetry": 0.84, "Vzz_axis": "at 59° to its shortest bond (to F)"}}}, "structure": {"cell": {"a": 6.617, "b": 5.979, "c": 7.582, "beta": 114.88}, "sites": [["Cs", "2e", 0.1048, 0.25, 0.2297], ["Gd", "2e", 0.4031, 0.25, 0.8222], ["Be", "2e", 0.7656, 0.25, 0.5294], ["F", "2e", 0.0096, 0.25, 0.689], ["F", "2e", 0.6106, 0.25, 0.6356], ["F", "4f", 0.275, 0.5409, 0.6017], ["F", "4f", 0.3158, 0.5007, 0.0119]], "relaxed_in": "r²SCAN", "starting_structure": "a guess, made by putting other elements into another crystal's structure, and relaxing or resizing it with learned potentials"}, "ground_state": {"method": "r²SCAN", "program": "dft", "energy_above_hull_meV_per_atom": 0, "magnetic_order": "ferromagnetic", "kind_of_order_is_decided_in_this_method": false}, "notes_on_the_results": {"notes": ["No hyperfine field is given, since in our tests at Eu and Gd its contact part was 3 to 8 times the whole measured field.", "The remaining notes are on the crystal's structure and ground state.", "The magnetic order is undecided, since the lowest states are too close to rank with confidence."]}, "run_times": {"this_property": ["r²SCAN single point with electric field gradients (18 atoms, 150 k-points, spin-polarised): 46 s on 16 vCPUs (Intel Xeon)."]}}